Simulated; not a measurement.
{"formula": "Cu2ZnGeSe4", "space_group": "I-42m", "property": "relaxed structure and ground state", "method": {"name": "rev-vdW-DF2", "program": "VASP 6.6.1", "in_general": "The crystal is relaxed with density functional theory in VASP, a plane-wave PAW code, using rev-vdW-DF2, a nonlocal van der Waals functional, with spin. DFT starts from a learned potential's guess (PET-MAD or PET-OMat) where that lies near the starting structure, and from the starting structure too where the guess goes far. A few collinear magnetic orders are tried wherever a moment survives, and the relaxation keeps the starting symmetry unless such an order lowers it. All this is at 0 K, for perfectly ordered crystals, without zero-point energy, spin–orbit coupling or a Hubbard U. VASP gives the energies, forces and stresses, and our own optimiser moves the atoms and the cell, with the stress corrected for the finite cutoff."}, "values": {"volume_Å3_per_atom": 22.21, "density_g_per_cm3": 5.43, "formation_energy_eV_per_atom": -0.337, "band_gap_eV": 0.0, "magnetic_order": "none"}, "structure": {"cell": {"a": 5.619, "c": 11.254}, "sites": [["Cu", "4d", 0, 0.5, 0.25], ["Zn", "2a", 0, 0, 0], ["Ge", "2b", 0, 0, 0.5], ["Se", "8i", 0.2464, 0.2464, 0.3699]], "relaxed_in": "rev-vdW-DF2", "starting_structure": "a calculated one from the Materials Project", "before_relaxation": {"space_group": "I-42m", "cell": {"a": 5.653, "c": 11.291}, "sites": [["Cu", "4d", 0, 0.5, 0.25], ["Zn", "2a", 0, 0, 0], ["Ge", "2b", 0, 0, 0.5], ["Se", "8i", 0.2456, 0.2456, 0.3699]]}}, "notes_on_the_results": {"notes": ["Relaxed Cu₂ZnGeSe₄: space group I-42m, 8 atoms in the primitive cell, 22.21 Å³ per atom, 5.43 g/cm³", "Neighbours: Cu has 4 Se at 2.40 Å [CuSe₄ tetrahedron]. Zn has 4 Se at 2.49 Å [ZnSe₄ tetrahedron]. Ge has 4 Se at 2.45 Å [GeSe₄ tetrahedron]. Se has 2 Cu at 2.40 Å, 1 Ge at 2.45 Å and 1 Zn at 2.49 Å. The shortest Cu–Cu distance is 3.97 Å, Zn–Ge 3.97 Å, Cu–Zn 3.98 Å and Cu–Ge 3.98 Å.", "Formation energy: −0.337 eV per atom, from fcc Cu (space group Fm-3m), hcp Zn (space group P6_3/mmc), Ge (space group Fd-3m) and trigonal Se (space group P3_121).", "Magnetism: no moments. No lower state came from starting with parallel spins.", "Band gap (rev-vdW-DF2): none, as the valence and conduction bands overlap, by at least 0.03 eV. The density of states at the Fermi level, averaged over about 0.1 eV, is 0.03 per eV per atom."]}, "run_times": {"this_calculation": ["VASP, rev-vdW-DF2 single point, 4 runs (8 atoms): from 34 s (32 k-points, spin-polarised, light settings) to 48 s (147 k-points, spin-polarised, light settings) on 16 vCPUs (AMD EPYC), summing to 2.7 min.", "The learned potential PET-OMat, finite-difference Hessian to precondition DFT's relaxation (8 atoms): 8 s on 4 vCPUs (Intel Xeon).", "VASP, rev-vdW-DF2 relaxation (8 atoms, 147 k-points, 3 steps): 1.9 min on 16 vCPUs (AMD EPYC).", "VASP, rev-vdW-DF2 single point with band energies (8 atoms, 245 k-points, bands at 283 k-points): 3.2 min on 16 vCPUs (AMD EPYC).", "Together these used 2.1 vCPU-hours."]}}